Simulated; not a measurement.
{"formula": "BaCeMoN4", "space_group": "P2_1/m", "property": "relaxed structure and formation energy", "method": {"name": "r²SCAN", "program": "dft", "known_error": "On compounds other than oxides and halides in our tests, it missed measured formation enthalpies by 0.06 eV per atom and volumes by 1.6% on average. Its competing phases and elements may have used any of our builds. Put on one zero, their energies agreed within 0.13 meV per atom in nine of ten, but about one magnetic run in fifty ended in another state."}, "notes": ["A learned potential took the relaxation's first steps, and DFT finished it. No distortion of lower symmetry was looked for, except any that an order of spins or orbitals brings, so the crystal may be unstable against one.", "The hull is built from a list of measured and predicted phases of these elements, in the same method. Most of those were relaxed by a learned potential and then loosely by DFT, which in a few left the potential's cell as it was.", "In our tests the cohesive energies of 22 transition metals missed by 0.4 eV per atom on average, and a compound carries its elements' errors in proportion.", "A label such as N1 counts that element's sites, in the structure's order.", "The formation energy is relative to bcc Ba, fcc Ce, bcc Mo and N₂ molecules.", "Our list of phases has no other structure of this formula, so none was compared.", "The gap in r²SCAN is typically 20 to 30% too narrow, by our tests."], "values": {"formation_energy_eV_per_atom": -1.105, "energy_above_hull_meV_per_atom": 39, "cohesive_energy_eV_per_atom": 5.5, "band_gap_eV": 1.32, "gap_is_direct": true, "least_direct_gap_eV": 1.32, "density_g_per_cm3": 5.57, "volume_Å3_per_atom": 18.29, "magnetic_order": "none", "dimensions_of_bonding": 3, "is_polar": false, "nearest_neighbours_Å": {"Mo–N": 1.8, "Ce–N": 2.32, "Ba–N": 2.67}, "neighbours": {"Ba": "8 N at 2.67 to 3.27 Å", "Ce": "6 N at 2.32 to 2.58 Å, 4 Mo (1 at 3.13, 1 at 3.19 and 2 at 3.43 Å), 2 Ba at 3.71 and 3.77 Å and 2 Ce at 3.81 Å [distorted CeN₆ trigonal prism; 2 more N at 3.34 Å]", "Mo": "4 N (1 at 1.80, 1 at 1.85 and 2 at 1.87 Å) and 4 Ce (1 at 3.13, 1 at 3.19 and 2 at 3.43 Å) [MoN₄ tetrahedron, angles 100 to 118°]", "N1": "1 Mo at 1.85 Å, 1 Ce at 2.42 Å and 3 Ba (1 at 2.81 and 2 at 3.17 Å)", "N2": "1 Mo at 1.80 Å, 1 Ce at 2.41 Å and 1 Ba at 2.67 Å", "N3": "1 Mo at 1.87 Å, 2 Ce at 2.32 and 2.58 Å and 2 Ba at 3.02 and 3.27 Å"}, "shortest_distances_of_other_pairs_Å": {"Ba–Mo": 3.6}, "lowest_mixture_of_other_formulas": [{"formula": "Ce3MoN6", "space_group": "Cmc2_1", "share_of_atoms": 0.476, "formation_energy_eV_per_atom": -1.386, "structure_is_from": "Alexandria"}, {"formula": "Ba2Mo2N5", "space_group": "C2/m", "share_of_atoms": 0.321, "formation_energy_eV_per_atom": -0.863, "structure_is_by_analogy": true}, {"formula": "Ba3MoN4", "space_group": "Pbca", "share_of_atoms": 0.191, "formation_energy_eV_per_atom": -1.083, "structure_is_from": "the Materials Project"}, {"formula": "N2", "space_group": "Pa-3", "share_of_atoms": 0.012, "formation_energy_eV_per_atom": -0.016, "structure_is_from": "the Materials Project"}], "energy_above_that_mixture_meV_per_atom": 39}, "structure": {"cell": {"a": 6.076, "b": 5.956, "c": 7.424, "beta": 107.63}, "sites": [["Ba", "2e", 0.2121, 0.25, 0.4294], ["Ce", "2e", 0.2952, 0.25, 0.9544], ["Mo", "2e", 0.7552, 0.25, 0.8327], ["N", "2e", 0.9514, 0.25, 0.684], ["N", "2e", 0.9612, 0.25, 0.0654], ["N", "4f", 0.4494, 0.5087, 0.1919]], "relaxed_in": "r²SCAN", "before_relaxation": {"source": "a calculated one from the Alexandria database", "space_group": "P2_1/m", "cell": {"a": 6.121, "b": 6.005, "c": 7.48, "beta": 107.15}, "sites": [["Ba", "2e", 0.2137, 0.25, 0.4276], ["Ce", "2e", 0.2964, 0.25, 0.9536], ["Mo", "2e", 0.7576, 0.25, 0.8336], ["N", "2e", 0.9545, 0.25, 0.6836], ["N", "2e", 0.9651, 0.25, 0.0656], ["N", "4f", 0.4477, 0.5087, 0.1896]]}}, "notes_on_the_results": {"notes": ["Through its 8 N, Ba shares faces with 2 Ce, edges with 4 Ba and 3 Mo, and corners with 2 Ba, 6 Ce and 2 Mo. Through its 6 N, Ce shares faces with 2 Ba, edges with 2 Ce and 2 Mo, and corners with 6 Ba and 2 Mo. Through its 4 N, Mo shares edges with 3 Ba and 2 Ce, and corners with 2 Ba and 2 Ce.", "No moments survive from a start with parallel spins.", "The band gap is direct, at the zone-boundary point k = (0.5, 0, 0). Here k is in the reciprocal axes of the conventional cell."]}, "run_times": {"relaxation_and_ground_state": ["The learned potential PET-MAD, first guess at the structure, which DFT may not use (14 atoms): 19 s on 4 vCPUs (AMD EPYC).", "r²SCAN single point, 2 runs (14 atoms): 31 s (36 k-points, spin-polarised) and 35 s (160 k-points) on 4 vCPUs (Intel Xeon).", "r²SCAN relaxation (14 atoms, 36 k-points, 6 steps): 31 s on 4 vCPUs (Intel Xeon).", "r²SCAN single point with band energies (14 atoms, 36 k-points, bands at 99 k-points): 12 s on 16 vCPUs (Intel Xeon).", "r²SCAN single point with band energies, 2 runs (14 atoms, 36 k-points): 15 s (bands at 10 k-points) and 19 s (bands at 26 k-points) on 4 vCPUs (Intel Xeon).", "Together these used 13 vCPU-minutes."]}}